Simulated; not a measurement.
{"formula": "Sn2Sb2Te5", "space_group": "P-3m1", "property": "Seebeck coefficient against doping and temperature", "of": {"carriers": "electrons"}, "method": {"name": "Boltzmann equation at a constant relaxation time, on r²SCAN's bands with spin–orbit coupling and without rVV10", "program": "The DFT code and BoltzTraP2 26.3.1", "known_error": "In our tests on six undoped semimetals at 300 K, it had the wrong sign in four, and missed the measured coefficients by 9 to 177 μV/K. In later tests with the DFT code on ScAs and WSi₂, whose bands overlap by over 1 eV, it had the right signs, and missed their small coefficients by up to 7 μV/K. In our tests on 18 doped crystals with gaps under 1 eV in r²SCAN, it missed 76 measured coefficients by 24 μV/K in the median, and nine in ten by under 100. Our checks add no k-points between the lines that a note describes, so a value can occasionally be off by several times what they show, above all where many bands cross near an edge, as in a supercell."}, "notes": ["Each mass is that of one parabolic band with as many electrons and the same conductivity or Seebeck coefficient. Those are of the electrons alone, and count the undoped crystal's own among them.", "The values without an axis are for grains of all orientations side by side.", "While one sign of carrier conducts, the coefficient depends on how the relaxation time changes with energy, and not on its length. The second set of values has scattering in proportion to the density of states, which in doped crystals missed measurements by more, nearly always falling short, and sometimes had the wrong sign. Among undoped semimetals it had the measured sign in CoSi, NbP, NbAs, TaAs and ScAs, but on r²SCAN's bands not in Fe₂VAl.", "Doping only moves the Fermi level in the static crystal's bands, which is crude at 10²¹ per cm³. Phonon drag and polarons are left out, and whether the crystal can be so doped or so heated isn't calculated."], "caution": "Some of these results are doubtful; see the notes after them.", "values": {"net_doping_per_cm3": [1e+18, 1e+19, 1e+20, 1e+21], "seebeck_coefficient_microvolt_per_K": {"300 K": [74, 56, -80, -40], "600 K": [76, 68, -25, -72], "900 K": [56, 52, 13, -88]}, "seebeck_coefficient_with_scattering_by_density_of_states_microvolt_per_K": {"300 K": [63, 75, 71, -8], "600 K": [52, 56, 77, -6], "900 K": [45, 46, 57, 22]}, "seebeck_coefficient_by_axis_microvolt_per_K": {"a": {"300 K": [75, 58, -81, -39], "600 K": [73, 65, -28, -73], "900 K": [48, 45, 6, -89]}, "c": {"300 K": [68, 45, -74, -43], "600 K": [92, 84, -11, -69], "900 K": [91, 87, 47, null]}}, "conductivity_over_relaxation_time_1e18_per_ohm_m_s": {"300 K": [7.1, 6.5, 7.6, 52], "600 K": [14, 14, 12, 46], "900 K": [22, 22, 20, 42]}, "conductivity_over_relaxation_time_by_axis_1e18_per_ohm_m_s": {"a": {"300 K": [9.1, 8.2, 9.4, 66], "600 K": [18, 17, 16, 59], "900 K": [27, 27, 25, 53]}, "c": {"300 K": [3.3, 3.0, 4.0, 24], "600 K": [7.0, 6.7, 6.0, 21], "900 K": [12, 11, 10, 18]}}, "undoped_seebeck_coefficient_microvolt_per_K": {"300 K": 76, "600 K": 76, "900 K": 56}, "undoped_seebeck_coefficient_with_scattering_by_density_of_states_microvolt_per_K": {"300 K": 61, "600 K": 52, "900 K": 45}, "undoped_seebeck_coefficient_by_axis_microvolt_per_K": {"a": {"300 K": 77, "600 K": 73, "900 K": 49}, "c": {"300 K": 70, "600 K": 93, "900 K": 91}}, "undoped_conductivity_over_relaxation_time_1e18_per_ohm_m_s": {"300 K": 7.2, "600 K": 14, "900 K": 22}, "undoped_conductivity_over_relaxation_time_by_axis_1e18_per_ohm_m_s": {"a": {"300 K": 9.2, "600 K": 18, "900 K": 27}, "c": {"300 K": 3.3, "600 K": 7.0, "900 K": 12}}, "undoped_carriers_of_each_sign_per_cm3": {"300 K": 1.4e+19, "600 K": 4.9e+19, "900 K": 1.1e+20}, "fermi_level_above_the_conduction_band_bottom_eV": {"300 K": [0.03, 0.04, 0.1, 0.28], "600 K": [0.02, 0.02, 0.07, 0.27], "900 K": [0.01, 0.01, 0.05, 0.24]}, "conductivity_mass_in_electron_masses": {"300 K": [0.34, 0.35, 0.43, 0.54], "600 K": [0.45, 0.45, 0.47, 0.61], "900 K": [0.54, 0.54, 0.55, 0.7]}, "seebeck_mass_in_electron_masses": {"300 K": [0.82, 0.85, 1.1, 1.3], "600 K": [1.2, 1.2, 1.3, 1.3], "900 K": [1.3, 1.3, 1.3, 1.2]}, "highest_power_factor_over_relaxation_time_1e10_W_per_m_K2_s": {"300 K": 16, "600 K": 30, "900 K": 32}, "doping_at_that_power_factor_per_cm3": {"300 K": 4e+20, "600 K": 6e+20, "900 K": 9e+20}, "seebeck_coefficient_at_that_power_factor_microvolt_per_K": {"300 K": -87, "600 K": -101, "900 K": -92}, "overlap_of_these_bands_eV": 0.09}, "structure": {"cell": {"a": 4.338, "c": 18.012}, "sites": [["Sn", "2c", 0, 0, 0.3293], ["Sb", "2d", "1/3", "2/3", 0.1075], ["Te", "1a", 0, 0, 0], ["Te", "2d", "1/3", "2/3", 0.4164], ["Te", "2d", "1/3", "2/3", 0.7983]], "relaxed_in": "r²SCAN+rVV10", "starting_structure": "a calculated one from the Alexandria database"}, "ground_state": {"method": "r²SCAN+rVV10", "program": "dft", "energy_above_hull_meV_per_atom": 16, "magnetic_order": "none"}, "notes_on_the_results": {"notes": ["The undoped crystal's own electrons and holes change the coefficient by 10 μV/K or more up to 10²⁰ per cm³ at 300 K, up to 10²⁰ at 600 K and up to 10²¹ at 900 K, and the second set's often at heavier doping and lower temperature too. Those values, of which some even have their sign reversed, hang on the overlap, and on giving electrons and holes the same relaxation time. r²SCAN can close a real gap.", "The bands have an overlap of 0.09 eV, against an overlap of 0.15 eV without spin–orbit coupling. A narrow gap or an overlap can change much with the method, and these results with it.", "The sums count the calculated bands' states within 1.2 eV of the band edges, with BoltzTraP2's limit on the Fermi function's argument (fd._FD_XMAX) set to 60. For the second set, our script finds the mean squared velocity at each energy in bins of 0.005 meV, on up to eight randomly shifted k-meshes.", "BoltzTraP2 interpolated the bands from 1,411 k-points that symmetry leaves distinct, and misses further points near the edges by about 1 meV. The crystal's lattice planes lie up to 18.0 Å apart, so each k-point near a band edge was put on a line of 16 across the zone, at right angles to those planes. As a check, the sums were repeated with lines of half as many, and with a Fourier series that is smoother from one line to the next, and on a coarser mesh of the interpolated bands, each time with other random shifts. That changes the given tables of Seebeck coefficients and conductivities by 3% or less, with a coefficient's size taken as at least 86 μV/K and at most 500. Any that it changes by over 5%, or doesn't give, is null, as is an axis's coefficient wherever its conductivity is. So is any mass or power factor that rests on one, or itself changes by over 10%, or whose best doping isn't settled.", "If the real crystal has a gap, even HSE06 may leave it too narrow or closed, since the structure was relaxed without one, which can move the bonds that set it.", "The undoped values hang on the overlap, and the coefficient above all on the assumption that electrons and holes have the same relaxation time.", "The highest power factor is sought among the dopings of 10¹⁷ to 10²¹ per cm³ that give the coefficient the carriers' own sign, and leave the Fermi level within 0.5 eV of the overlap. At 300 and 900 K its coefficient is under 100 μV/K in size, so the carriers' own conduction of heat would leave a poor thermoelectric.", "The remaining notes are on the crystal's structure and ground state.", "The ground state's bands, in r²SCAN+rVV10, touch or overlap only slightly, and that functional can close a real gap.", "Spin–orbit coupling takes the ground state's density of states at the Fermi level from 0.07 to 0.03 per eV per atom."]}, "run_times": {"this_property": ["r²SCAN single point, 2 runs (9 atoms): 7 s (36 k-points) and 21 s (441 k-points) on 4 vCPUs (Intel Xeon).", "r²SCAN single point with band energies, 2 runs (9 atoms, 225 k-points): 8 s (bands at 111 k-points) and 16 s (bands at 309 k-points) on 16 vCPUs (AMD EPYC).", "r²SCAN single point with band energies, 2 runs (9 atoms, 225 k-points): 19 s (bands at 36 k-points) and 26 s (bands at 50 k-points) on 4 vCPUs (Intel Xeon).", "r²SCAN+SOC single point with band energies, 4 runs (9 atoms, 225 k-points): from 13 s (bands at 24 k-points) to 2.3 min (bands at 256 k-points) on 16 vCPUs, summing to 4.1 min.", "r²SCAN+SOC single point with band energies, 4 runs (9 atoms, 225 k-points): from 2.1 min (bands at 217 k-points) to 3.6 min (bands at 218 k-points) on 16 vCPUs (Intel Xeon), summing to 12 min.", "BoltzTraP2, band interpolation and Boltzmann transport, 4 runs (9 atoms, 9 bands): from 42 s to 60 s (both of those: 1,411 irreducible k-points) on 4 vCPUs (AMD EPYC), summing to 3.3 min.", "Together these used 4.6 vCPU-hours."]}}